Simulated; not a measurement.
{"formula": "ErPO4", "space_group": "I4_1/amd", "property": "the electronic and static permittivities, Born charges and optical vibrations at Γ", "method": {"name": "the dielectric response, starting from the crystal as relaxed in PBE+D3", "program": "our DFT code", "run_in": "PBE+D3", "as_run": ["Our DFT code calculated the response to a field and the vibrations at Γ by perturbation theory in PBE+D3, for the relaxed crystal."], "by_quantity": ["birefringence: PBE+D3, of the electrons alone, at long wavelengths; in size", "refractive index: PBE+D3, of the electrons alone, at long wavelengths"], "in_general": "Perturbation theory gives the electronic permittivity and, except in most magnets, the Born charges. Where it can't take the ground state's functional, another stands in. Harmonic vibrations give the ions' part. Against measurements, r²SCAN's electronic permittivity was typically 5% off (HSE06's 2%), at worst 31% high or 66% low, and the top frequency 3%. Across 120 crystals, r²SCAN's static permittivity was typically 4% off below 20, and 21% above. Our DFT code gives the electrons' response and force constants. A repeat uses VASP. Our own scripts take slopes where runs give only forces or Berry phases, impose symmetry and sum rules, find the modes, and apply Gonze and Lee's formulas.", "caveats": ["Our PAW files hold the 4f electrons of Er in the core, as those of a trivalent ion, so its 4f moments and levels are left out unless a method treats that shell by name."]}, "notes": ["Our DFT code calculated the response to a field and the vibrations at Γ by perturbation theory in PBE+D3, for the relaxed crystal."], "values": {"electronic_permittivity": 3.29, "static_permittivity": 9.0, "refractive_index": 1.815, "birefringence": 0.105, "lowest_optical_vibration_at_Γ_in_cm⁻¹": 110, "highest_vibration_at_Γ_without_the_longitudinal_shift_in_cm⁻¹": 1034, "highest_vibration_at_Γ_with_the_longitudinal_shift_in_cm⁻¹": 1157}, "structure": {"origin_choice": 2, "cell": {"a": 6.858, "c": 5.997}, "sites": [["Er", "4a", 0, 0.75, 0.125], ["P", "4b", 0, 0.25, 0.375], ["O", "16h", 0, 0.0736, 0.213]], "relaxed_in": "PBE+D3", "starting_structure": "a measured one from the Crystallography Open Database"}, "notes_on_the_results": {"notes": ["Electronic permittivity ε∞, with the ions held: 3.16 in the plane of a and b and 3.55 along c, with a mean of 3.29. Well below the gap and above the vibrations, the mean gives a refractive index of 1.815, and the birefringence is 0.105, with the higher index for a field along c.", "Born charges in e, as means over directions: Er +3.95, P +3.71 (principal values +3.36, +3.36 and +4.40), O −1.91 (principal values −2.94, −1.78 and −1.02).", "Static permittivity, with the ions free and the cell held: 8.54 in the plane of a and b and 9.92 along c, with a mean of 9.00. Of the 5.71 that the ions add to the mean, 2.71 comes from the vibration at 196 cm⁻¹ (kinetic energy 50% O, 34% Er and 16% P), 1.71 from that at 259 cm⁻¹ (55% O, 35% Er and 10% P) and 0.56 from that at 962 cm⁻¹ (59% O and 41% P). The polar vibrations' mean frequency, weighted by what each adds and taken over inverse squares, is 239 cm⁻¹.", "Optical vibrations at Γ, without the longitudinal shift, run from 110 to 1034 cm⁻¹, and number 33. The lowest one's kinetic energy is 100% O, and the highest one's 61% O and 39% P. With the field that a long polar wave brings, the highest frequency in any direction is 1157 cm⁻¹, and that vibration's kinetic energy is 53% O and 47% P."]}, "run_times": {"this_calculation": ["Our DFT code, PBE+D3 DFPT Γ-point phonons, permittivity and Born charges with their ground state (12 atoms, 4×4×4 k-mesh): 1.7 min on 4 vCPUs (Intel Xeon)."]}}